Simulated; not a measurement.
{"formula": "La3AcZr4O14", "space_group": "R-3m", "property": "relaxed structure and formation energy", "method": {"name": "r²SCAN", "program": "dft", "known_error": "On oxides and halides in our tests, it missed measured formation enthalpies by 0.07 eV per atom and volumes by 1% on average."}, "notes": ["A learned potential took the relaxation's first steps, and DFT finished it. No distortion of lower symmetry was looked for, except any that an order of spins or orbitals brings, so the crystal may be unstable against one.", "The values with spin–orbit coupling rest on a further run, with no atom moved. All the others leave it out.", "The hull is built from a list of measured and predicted phases of these elements, in the same method. Most of those were relaxed by a learned potential and then loosely by DFT, which in a few left the potential's cell as it was.", "In our tests the cohesive energies of 22 transition metals missed by 0.4 eV per atom on average, and a compound carries its elements' errors in proportion.", "A label such as Zr1 counts that element's sites, in the structure's order.", "Our list of phases has no other structure of this formula, so none was compared.", "Actinium has no stable isotope, so this crystal is radioactive.", "The gap in r²SCAN is typically 20 to 30% too narrow, by our tests."], "structure": {"cell": {"a": 7.681, "c": 18.821}, "sites": [["La", "9d", 0.5, 0, 0.5], ["Ac", "3a", 0, 0, 0], ["Zr", "3b", 0, 0, 0.5], ["Zr", "9e", 0.5, 0, 0], ["O", "6c", 0, 0, 0.1288], ["O", "18h", 0.137, 0.863, 0.4435], ["O", "18h", 0.1364, 0.8636, 0.694]], "relaxed_in": "r²SCAN", "before_relaxation": {"source": "a guess, made by putting other elements into another crystal's structure, and relaxing or resizing it with learned potentials", "space_group": "R-3m", "cell": {"a": 7.664, "c": 18.793}, "sites": [["La", "9d", 0.5, 0, 0.5], ["Ac", "3a", 0, 0, 0], ["Zr", "3b", 0, 0, 0.5], ["Zr", "9e", 0.5, 0, 0], ["O", "6c", 0, 0, 0.1281], ["O", "18h", 0.1369, 0.8631, 0.4433], ["O", "18h", 0.1366, 0.8634, 0.6938]]}}, "values": {"formation_energy_eV_per_atom": -3.793, "energy_above_hull_meV_per_atom": 0, "cohesive_energy_eV_per_atom": 7.33, "band_gap_eV": 4.61, "gap_is_direct": true, "least_direct_gap_eV": 4.61, "density_g_per_cm3": 6.39, "volume_Å3_per_atom": 14.57, "magnetic_order": "none", "formation_energy_with_spin_orbit_eV_per_atom": -3.793, "band_gap_with_spin_orbit_eV": 4.59, "least_direct_gap_with_spin_orbit_eV": 4.59, "dimensions_of_bonding": 3, "is_polar": false, "nearest_neighbours_Å": {"Zr–O": 2.11, "La–O": 2.33, "Ac–O": 2.42}, "neighbours": {"La": "8 O (2 at 2.33, 2 at 2.65 and 4 at 2.66 Å, the nearest two 180° apart)", "Ac": "8 O (2 at 2.42 and 6 at 2.67 Å)", "Zr1 and Zr2": "6 O at 2.11 Å [ZrO₆ octahedron, angles 83 to 97°]", "O1": "3 La at 2.33 Å and 1 Ac at 2.42 Å", "O2": "2 Zr at 2.11 Å (131° apart) and 2 La at 2.66 Å", "O3": "2 Zr at 2.11 Å (131° apart), 1 La at 2.65 Å and 1 Ac at 2.67 Å"}, "shortest_distances_of_other_pairs_Å": {"La–La": 3.84, "La–Zr": 3.84, "Ac–Zr": 3.84, "Zr–Zr": 3.84, "La–Ac": 3.84}, "lowest_mixture_of_other_formulas": [{"formula": "La2Zr2O7", "space_group": "Fd-3m", "share_of_atoms": 0.75, "formation_energy_eV_per_atom": -3.801, "structure_is_from": "the Materials Project"}, {"formula": "Ac2Zr2O7", "space_group": "Fd-3m", "share_of_atoms": 0.25, "formation_energy_eV_per_atom": -3.772, "structure_is_by_analogy": true}], "energy_above_that_mixture_meV_per_atom": 0}, "notes_on_the_results": {"notes": ["Through its 8 O, La shares edges with 4 La, 2 Ac and 6 Zr. Through its 8 O, Ac shares edges with 6 La and 6 Zr. Through its 6 O, Zr1 shares edges with 6 La, and corners with 6 Zr (Zr–O–Zr 131°). Through its 6 O, Zr2 shares edges with 4 La and 2 Ac, and corners with 6 Zr (Zr–O–Zr 131°).", "The formation energy is relative to double hcp La, fcc Ac, ω-Zr (lower in r²SCAN than its usual form) and O₂ molecules.", "The relaxed crystal is itself among the listed phases, one built by analogy with a form of La₃NdZr₄O₁₄.", "No moments survive from a start with parallel spins.", "The band gap is direct, at Γ."]}, "run_times": {"relaxation_and_ground_state": ["The learned potential PET-MAD, first guess at the structure, which DFT may not use (22 atoms): 9 s on 4 vCPUs (AMD EPYC).", "r²SCAN single point, 3 runs (22 atoms): from 19 s (3×3×3 k-mesh) to 54 s (3×3×3 k-mesh, spin-polarised) on 4 vCPUs (Intel Xeon), summing to 1.9 min.", "r²SCAN relaxation (22 atoms, 3×3×3 k-mesh, 5 steps): 69 s on 4 vCPUs (Intel Xeon).", "r²SCAN single point with band energies (22 atoms, 3×3×3 k-mesh, bands at 32 k-points): 14 s on 16 vCPUs (Intel Xeon).", "r²SCAN single point with band energies (22 atoms, 3×3×3 k-mesh, bands at 8 k-points): 29 s on 4 vCPUs (Intel Xeon).", "r²SCAN+SOC single point with band energies (22 atoms, 3×3×3 k-mesh, bands at 8 k-points): 44 s on 16 vCPUs (Intel Xeon).", "Together these used 30 vCPU-minutes."]}}